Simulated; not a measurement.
{"formula": "Sr2LaMg9", "space_group": "R-3m", "property": "plasma frequency and Fermi velocity", "method": {"name": "r²SCAN", "program": "The DFT code and BoltzTraP2 26.3.1", "known_error": "In our tests on 28 metals, its plasma frequencies missed the measured ones by 13% in the median and were mostly too high, most of all in the magnets Fe and FeSn, at 1.7 and 2.6 times the measured."}, "notes": ["BoltzTraP2 interpolated the bands from 1248 irreducible k-points. The sums over the Fermi surface are at 300 K, without spin–orbit coupling. The plasma frequency is Drude's, unscreened. All electrons are taken to have one mean free path λ, which isn't calculated. Correlations that make electrons heavier are left out."], "structure": {"cell": {"a": 6.269, "c": 30.446}, "sites": [["Sr", "6c", 0, 0, 0.1418], ["La", "3a", 0, 0, 0], ["Mg", "3b", 0, 0, 0.5], ["Mg", "6c", 0, 0, 0.3337], ["Mg", "18h", 0.1661, 0.8339, 0.2524]], "relaxed_in": "r²SCAN", "starting_structure": "a calculated one from the Alexandria database"}, "values": {"plasma_frequency_eV": 3.37, "rms_fermi_velocity_1e5_m_per_s": 4.21, "resistivity_times_mean_free_path_1e-16_ohm_m2": 19.9, "lowest_plasma_frequency_eV": 3.27, "highest_plasma_frequency_eV": 3.56, "resistivity_times_mean_free_path_along_best_axis_1e-16_ohm_m2": 17.4, "resistivity_times_mean_free_path_along_worst_axis_1e-16_ohm_m2": 21.5}, "ground_state": {"method": "r²SCAN", "program": "dft", "energy_above_hull_meV_per_atom": 30, "magnetic_order": "none"}, "notes_on_the_results": {"notes": ["The plasma frequency is 3.27 eV in the ab plane and 3.56 along c, with a root mean square of 3.37. On their own k-mesh, these sums have 0.71 states per eV and atom at the Fermi level.", "The resistivity times λ is 21.5 × 10⁻¹⁶ Ω m² in the ab plane and 17.4 along c, with a harmonic mean of 19.9."]}, "run_times": {"this_property": ["r²SCAN single point with band energies, 9 runs (12 atoms, 196 k-points): from 8 s (bands at 35 k-points) to 40 s (bands at 1,248 k-points) on 16 vCPUs (AMD EPYC), summing to 3.1 min.", "BoltzTraP2, band interpolation and Boltzmann transport, 5 runs (12 atoms, 8 bands): from 3 s (35 irreducible k-points) to 16 s (1,248 irreducible k-points) on 4 vCPUs (AMD EPYC), summing to 36 s.", "Together these used 52 vCPU-minutes."]}}